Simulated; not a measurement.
{"formula": "Pd6Cu5Ge", "space_group": "Immm", "property": "electric field gradients and quadrupole couplings", "method": {"name": "r²SCAN", "program": "our DFT code", "known_error": "In our tests on 74 crystals, 83 quadrupole couplings of various elements lay typically 10% from the measured ones, and within 25% four times in five, though small ones can be far off."}, "notes": ["The gradients are for atoms at rest. Vzz is the tensor's principal value of largest size. A coupling is the size of eQVzz/h, for the isotope's tabulated quadrupole moment Q (Stone, IAEA, INDC(NDS)-0833, 2021). A site's number counts its element's sites in the structure's order."], "caution": "Some of these results are doubtful; see the notes after them.", "structure": {"cell": {"a": 4.231, "b": 6, "c": 12.656}, "sites": [["Pd", "4g", 0, 0.2578, 0], ["Pd", "8l", 0, 0.2447, 0.3373], ["Cu", "2b", 0, 0.5, 0.5], ["Cu", "4i", 0, 0, 0.1669], ["Cu", "4j", 0.5, 0, 0.3241], ["Ge", "2c", 0.5, 0.5, 0]], "relaxed_in": "r²SCAN", "starting_structure": "a calculated one from the Alexandria database"}, "values": {"sites": {"Pd1": {"Vzz_1e21_V_per_m2": -3.69, "asymmetry": 0.51, "isotope": "105Pd", "quadrupole_coupling_size_MHz": 58.9, "highest_NQR_line_MHz": 16.9}, "Pd2": {"Vzz_1e21_V_per_m2": 3.64, "asymmetry": 0.1, "isotope": "105Pd", "quadrupole_coupling_size_MHz": 58.1, "highest_NQR_line_MHz": 17.4}, "Cu1": {"Vzz_1e21_V_per_m2": 1.65, "asymmetry": 0.92, "Vzz_axis": "along b", "isotope": "63Cu", "quadrupole_coupling_size_MHz": 8.79, "highest_NQR_line_MHz": 4.97}, "Cu2": {"Vzz_1e21_V_per_m2": 0.04}, "Cu3": {"Vzz_1e21_V_per_m2": 1.15, "asymmetry": 0.24, "Vzz_axis": "along c", "isotope": "63Cu", "quadrupole_coupling_size_MHz": 6.09, "highest_NQR_line_MHz": 3.08}, "Ge": {"Vzz_1e21_V_per_m2": -1.57, "asymmetry": 0.67, "isotope": "73Ge", "quadrupole_coupling_size_MHz": 7.44, "highest_NQR_line_MHz": 1.19}}}, "ground_state": {"method": "r²SCAN", "program": "our DFT code", "energy_above_hull_meV_per_atom": 0, "magnetic_order": "none"}, "notes_on_the_results": {"notes": ["At Cu2, a coarser mesh of k-points changes the gradient by 76%.", "At Cu3, a coarser mesh of k-points changes the gradient by 5%.", "By Löwdin's projections, Cu1's d orbitals hold 9.79 electrons, and dxy + dx²−y² − (dxz + dyz)/2 − dz² is +0.02, with z along the axis of Vzz; Cu2's d orbitals hold 9.79 electrons, and dxy + dx²−y² − (dxz + dyz)/2 − dz² is 0.00, with z along the axis of Vzz; Cu3's d orbitals hold 9.79 electrons, and dxy + dx²−y² − (dxz + dyz)/2 − dz² is +0.01, with z along the axis of Vzz. These counts move charge from anions to cations, so they compare only between sites with like neighbours, and to about 0.03 electron. A positive imbalance makes Vzz more positive, but uneven p orbitals, which aren't counted, often outweigh it.", "The gradient at Pd1 and Pd2 is what is left of large parts that cancel. In our repeats of gradients over 0.3 × 10²¹ V/m² that passed our other checks, our DFT code's and VASP's sizes differed by over a quarter at 3 of 36 sites of Pd and 12 of 55 of Pt.", "At Pd1, Pd2 and Ge, a coarser mesh of k-points may change the gradient by up to a quarter, or by 0.04 × 10²¹ V/m² where it is small.", "At Cu2 the asymmetry comes out as 0.79, with Vzz along b, and 63Cu's coupling and highest NQR line as 0.208 and 0.114 MHz. Only Vzz is given as a value, and it shows only that the gradient is near zero, since in a metal so small a one may be mostly the k-mesh's noise.", "Where the asymmetry is near 1, Vzz's sign and axis say little."]}, "run_times": {"this_property": ["Our DFT code, r²SCAN single point with electric field gradients (12 atoms, 1,125 k-points): 53 s on 16 vCPUs (Intel Xeon).", "Our DFT code, r²SCAN single point with electric field gradients (12 atoms, 540 k-points): 92 s on 4 vCPUs (Intel Xeon).", "Our DFT code, r²SCAN single point (12 atoms, 540 k-points): 3.0 min on 4 vCPUs (Intel Xeon).", "Together these used 32 vCPU-minutes."]}}